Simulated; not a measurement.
{"formula": "InTaF6", "space_group": "R-3m", "property": "spin–orbit splittings at the band edges", "method": {"name": "r²SCAN with spin–orbit coupling", "program": "dft", "known_error": "In our tests on 11 semiconductors with no atom heavier than tellurium, r²SCAN's split-off energies were typically 5% under the measured ones (in Carrier and Wei, arXiv:cond-mat/0403409), while its gaps are usually too narrow, and its spin splittings have had only one test against measurement (Sakano et al., arXiv:1205.3005)."}, "notes": ["The bands, and so the gap, were made self-consistent with spin–orbit coupling, with no atom moved.", "The crystal has an inversion, which with time reversal keeps every level twofold, so no band's spins are split.", "Coordinates of k are in the reciprocal axes of the conventional cell.", "The remaining notes are on the crystal's structure and ground state.", "The gap of a halide in r²SCAN is typically 25 to 35% too narrow, by our tests.", "With spin–orbit coupling a gap in r²SCAN is usually too narrow, so it needn't be nearer the real one than the gap without."], "structure": {"cell": {"a": 7.703, "c": 7.903}, "sites": [["In", "3a", 0, 0, 0], ["Ta", "3b", 0, 0, 0.5], ["F", "18h", 0.1157, 0.8843, 0.6419]], "relaxed_in": "r²SCAN", "starting_structure": "a calculated one from the Alexandria database"}, "values": {"r²SCAN_gap_without_the_coupling_eV": 4.06, "r²SCAN_gap_with_the_coupling_eV": 3.95, "valence_top_at": "zone-boundary point k = (0, 1, 0.5)", "conduction_bottom_at": "zone-boundary point k = (0.5, 0, 0.5)", "valence_spin_splitting_meV": 0, "valence_spin_splitting_coefficient_α_eV_Å": 0, "conduction_split_off_energy_eV": 0.43, "conduction_spin_splitting_meV": 0, "conduction_spin_splitting_coefficient_α_eV_Å": 0}, "ground_state": {"method": "r²SCAN", "program": "dft", "energy_above_hull_meV_per_atom": 6, "magnetic_order": "none"}, "notes_on_the_results": {"notes": ["Without the coupling, the conduction edge at the zone-boundary point k = (0.5, 0, 0.5) has three levels within 204 meV. With it, the second pair of levels there lies 133 meV higher than the first, and the third 519 meV higher. That fits one threefold level which the crystal field has split, with a split-off energy of 429 meV, though the levels' orbitals weren't examined.", "Without the coupling, the valence edge isn't a threefold level that lies clear of the other bands, so it gets no split-off energy.", "The remaining notes are on the crystal's structure and ground state.", "The crystal lies 6 meV per atom above another structure of this formula, one built by analogy with a form of InTaCl₆, in space group P1."]}, "run_times": {"this_property": ["r²SCAN+SOC single point with band energies (8 atoms, 80 k-points, with a search for the band edges over many further k-points): 8 s on 16 vCPUs (AMD EPYC)."]}}